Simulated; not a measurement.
{"series": "O K edges: added H atoms in amorphous InGaZnO₄ of low density (4.75 g/cm³)", "what_changes": "the site", "about": "These values are gathered from the members' own records, and the series may have further members that aren't given here. A pair of members is compared in the methods that have both. The methods disagree on it if two put it in opposite orders, each by more than any stated margin, and it's otherwise too close to tell if one is within that margin. Signs are counted likewise. A percentage is null where the mean size is within the margin. Agreement between methods doesn't show that they're right.", "quantities": [{"quantity": "the edge of a hydroxyl's O at charge +1, in eV", "methods_and_checks": ["Plane-wave PAW DFT in VASP 6.6.1, with the potentials In_d, Ga_d_GW, Zn, O and H, at 450 eV, in a periodic amorphous cell of about 72 metal atoms, made self-consistent at the one k-point (¼, ¼, ¼). Each run begins with a rough one in PBEsol, which in a charged cell gives a BRMIX warning, as it starts from neutral atoms. Every run is a single point at a structure that r²SCAN relaxed in our DFT code, in a cell that a learned potential had quenched. A defect's structure is a minimum from a search about one site. It needn't be the lowest there, nor its charge the stable one. The cell has one defect for about 100 O, and a uniform background cancels any charge. Its O are matched to the perfect film's by the least movement, which also names any vacant site, and a distance from the defect is from the nearest of that site and its H. The O K edge is the absorption of X-rays by one O's 1s electron, in the dipole approximation, as the mean of three polarisations. The cell is made self-consistent, without spin, with a whole 1s electron or half of one taken from that O and from the cell, in the meta-GGA r²SCAN or LAK. With that density held, the empty levels are found at four special k-points. A line's energy is its level, plus the cost in total energy of the whole hole in the same functional, plus one constant for each method, which puts crystalline ZnO's highest peak at 537.6 eV, the median of seven published spectra, which span 1.1 eV. Lines are Gaussians, 1 eV wide at half height, and there are no vibrations or excitations of a second electron. Everything is for 528 to 548 eV. The edge is where the cross-section first reaches 0.25 Mb, the mean energy is weighted by it, and a peak is a maximum that stands out by 3% of the highest. An initial-state shift is the depth of r²SCAN's 1s level with no hole, less the mean in the perfect cell. For that, the levels of the half of the atoms that lie furthest from the defect are aligned with the perfect cell's. The O is the hydroxyl's, or at a vacancy the one within 4 Å whose level the vacancy changes most, up or down. It's compared with the O at the same site of the perfect film. A film's spectrum would be the mean over all its O. The initial-state shifts aren't corrected for the charged defect's periodic images or background. In, Ga and Zn count as bonded to O within 2.65, 2.35 and 2.5 Å, and to H within 2.45, 2.2 and 2.25, and H to O within 1.3. At three sites in r²SCAN with a whole hole, a 3×3×3 mesh in place of the four k-points changed the cross-section by 1% on average, and moved the edge and peaks by at most 0.1 eV, though a faint peak can come or go. No larger cell was tried, and no second code has repeated a spectrum. Six measured peaks of crystalline β-Ga₂O₃, In₂O₃ and Mg(OH)₂ were compared with our nearest ones. On the scale that we had fixed beforehand, from the highest peaks of ZnO and MgO, r²SCAN's with a whole hole were 1.0 eV off on average, or 30% of the peaks' spacing, which misses our bar of 15%. That matched different peaks of MgO, so after seeing the spectra we set the scale here on ZnO alone. On it the miss is 0.5 eV (15%) with a whole hole in either functional, which is no fresh test. Half a hole does as well on the oxides, but gives no separate first peak in the hydroxide. The heights weren't checked, and we found no measured spectrum of a film like these or of a defect."], "members": [{"member": "cell 1, site 100, O 145 (InZn2)", "r²SCAN, whole hole": 533.65, "r²SCAN, half a hole": 533.71, "LAK, whole hole": 533.69}, {"member": "cell 1, site 143, O 143 (In2Zn)", "note": "Its form leaves a lasting rearrangement of the film. Its form lies over another that a wider search found at its site.", "r²SCAN, whole hole": 532.98, "r²SCAN, half a hole": 533.22, "LAK, whole hole": 532.57}, {"member": "cell 1, site 149, O 153 (In2)", "r²SCAN, whole hole": 532.77, "r²SCAN, half a hole": 532.83, "LAK, whole hole": 532.8}, {"member": "cell 1, site 164, O 146 (GaZn)", "r²SCAN, whole hole": 533.5, "r²SCAN, half a hole": 533.81, "LAK, whole hole": 533.43}, {"member": "cell 2, site 107, O 151 (InZn2)", "r²SCAN, whole hole": 533.52, "r²SCAN, half a hole": 533.71, "LAK, whole hole": 533.39}, {"member": "cell 2, site 110, O 126 (In2Zn)", "r²SCAN, whole hole": 533.2, "r²SCAN, half a hole": 533.25, "LAK, whole hole": 533.23}, {"member": "cell 2, site 127, O 96 (GaZn)", "note": "Its form leaves a lasting rearrangement of the film.", "r²SCAN, whole hole": 533.09, "r²SCAN, half a hole": 533.48, "LAK, whole hole": 533.09}, {"member": "cell 2, site 135, O 79 (InZn2)", "r²SCAN, whole hole": 533.25, "r²SCAN, half a hole": 533.18, "LAK, whole hole": 533.28}, {"member": "cell 3, site 119, O 119 (InZn2)", "note": "Its form leaves a lasting rearrangement of the film.", "r²SCAN, whole hole": 533.59, "r²SCAN, half a hole": 533.8, "LAK, whole hole": 533.57}, {"member": "cell 3, site 133, O 87 (In2Zn)", "note": "Its form leaves a lasting rearrangement of the film.", "r²SCAN, whole hole": 533.23, "r²SCAN, half a hole": 533.29, "LAK, whole hole": 533.17}, {"member": "cell 3, site 135, O 153 (InZn2)", "r²SCAN, whole hole": 533.51, "r²SCAN, half a hole": 534.31, "LAK, whole hole": 533.24}, {"member": "cell 3, site 92, O 125 (In2)", "r²SCAN, whole hole": 533.12, "r²SCAN, half a hole": 533.37, "LAK, whole hole": 532.99}, {"member": "cell 4, site 149, O 153 (InZn2)", "note": "Its form leaves a lasting rearrangement of the film.", "r²SCAN, whole hole": 532.82, "r²SCAN, half a hole": 532.88, "LAK, whole hole": 532.84}, {"member": "cell 4, site 166, O 139 (InGa)", "r²SCAN, whole hole": 534.02, "r²SCAN, half a hole": 534.08, "LAK, whole hole": 534.0}, {"member": "cell 4, site 78, O 78 (InGaZn)", "r²SCAN, whole hole": 532.81, "r²SCAN, half a hole": 533.82, "LAK, whole hole": 532.53}, {"member": "cell 4, site 97, O 97 (In2)", "note": "Its form lies over another that a wider search found at its site.", "r²SCAN, whole hole": 532.27, "r²SCAN, half a hole": 532.46, "LAK, whole hole": 532.19}, {"member": "cell 5, site 103, O 143 (InGaZn)", "r²SCAN, whole hole": 533.73, "r²SCAN, half a hole": 533.8, "LAK, whole hole": 533.67}, {"member": "cell 5, site 116, O 107 (In2Ga)", "note": "Its form leaves a lasting rearrangement of the film.", "r²SCAN, whole hole": 533.66, "r²SCAN, half a hole": 533.94, "LAK, whole hole": 533.7}, {"member": "cell 5, site 150, O 165 (GaZn2)", "r²SCAN, whole hole": 533.75, "r²SCAN, half a hole": 533.93, "LAK, whole hole": 533.72}, {"member": "cell 5, site 161, O 162 (Ga2)", "note": "Its form relaxes to another structure in HSE06.", "r²SCAN, whole hole": 534.17, "r²SCAN, half a hole": 535.02, "LAK, whole hole": 534.16}, {"member": "cell 6, site 102, O 142 (In2)", "r²SCAN, whole hole": 533.14, "r²SCAN, half a hole": 533.46, "LAK, whole hole": 532.97}, {"member": "cell 6, site 152, O 158 (InGa)", "note": "Its form leaves a lasting rearrangement of the film.", "r²SCAN, whole hole": 533.33, "r²SCAN, half a hole": 533.63, "LAK, whole hole": 533.31}, {"member": "cell 6, site 164, O 164 (In3)", "note": "Its form lies over another that a wider search found at its site.", "r²SCAN, whole hole": 533.49, "r²SCAN, half a hole": 533.42, "LAK, whole hole": 533.57}, {"member": "cell 6, site 84, O 116 (In2Ga)", "note": "Its form leaves a lasting rearrangement of the film.", "r²SCAN, whole hole": 533.76, "r²SCAN, half a hole": 533.78, "LAK, whole hole": 533.76}, {"member": "cell 7, site 124, O 126 (InZn2)", "r²SCAN, whole hole": 533.19, "r²SCAN, half a hole": 533.02, "LAK, whole hole": 533.23}, {"member": "cell 7, site 130, O 120 (GaZn)", "note": "Its form leaves a lasting rearrangement of the film.", "r²SCAN, whole hole": 533.99, "r²SCAN, half a hole": 534.74, "LAK, whole hole": 533.8}, {"member": "cell 7, site 148, O 123 (InGa)", "r²SCAN, whole hole": 533.77, "r²SCAN, half a hole": 534.62, "LAK, whole hole": 533.44}, {"member": "cell 7, site 149, O 142 (InGaZn)", "note": "Its form lies over another that a wider search found at its site.", "r²SCAN, whole hole": 533.8, "r²SCAN, half a hole": 534.04, "LAK, whole hole": 533.81}, {"member": "cell 7, site 149, from a later search, O 153 (InGaZn)", "note": "Its form leaves a lasting rearrangement of the film.", "r²SCAN, whole hole": 533.5, "r²SCAN, half a hole": 533.61, "LAK, whole hole": 533.47}, {"member": "cell 8, site 114, O 147 (In3)", "r²SCAN, whole hole": 533.31, "r²SCAN, half a hole": 533.23, "LAK, whole hole": 533.37}, {"member": "cell 8, site 141, O 79 (In3)", "r²SCAN, whole hole": 533.39, "r²SCAN, half a hole": 533.33, "LAK, whole hole": 533.39}, {"member": "cell 8, site 152, O 82 (GaZn)", "note": "Its form leaves a lasting rearrangement of the film.", "r²SCAN, whole hole": 533.7, "r²SCAN, half a hole": 533.98, "LAK, whole hole": 533.58}, {"member": "cell 8, site 99, O 99 (In2Ga)", "note": "Its form leaves a lasting rearrangement of the film.", "r²SCAN, whole hole": 533.43, "r²SCAN, half a hole": 533.36, "LAK, whole hole": 533.5}], "agreement": {"margin": 0.1, "all methods": {"on_each_member's_sign": {"agree": 33, "disagree": 0}, "on_each_pair's_order": {"agree": 345, "disagree": 73, "too_close_to_tell": 110}}, "r²SCAN, half a hole against r²SCAN, whole hole": {"on_each_member's_sign": {"agree": 33, "disagree": 0}, "on_each_pair's_order": {"agree": 381, "disagree": 38, "too_close_to_tell": 109}, "mean_difference": 0.232, "mean_absolute_difference_as_percent_of_the_mean_size": 0.0, "mean_absolute_difference_in_changes_between_members_as_percent_of_their_mean_size": 70.2}, "LAK, whole hole against r²SCAN, whole hole": {"on_each_member's_sign": {"agree": 33, "disagree": 0}, "on_each_pair's_order": {"agree": 413, "disagree": 8, "too_close_to_tell": 107}, "mean_difference": -0.06, "mean_absolute_difference_as_percent_of_the_mean_size": 0.0, "mean_absolute_difference_in_changes_between_members_as_percent_of_their_mean_size": 28.1}}}, {"quantity": "the mean energy of a hydroxyl's O at charge +1, in eV", "methods_and_checks": ["Plane-wave PAW DFT in VASP 6.6.1, with the potentials In_d, Ga_d_GW, Zn, O and H, at 450 eV, in a periodic amorphous cell of about 72 metal atoms, made self-consistent at the one k-point (¼, ¼, ¼). Each run begins with a rough one in PBEsol, which in a charged cell gives a BRMIX warning, as it starts from neutral atoms. Every run is a single point at a structure that r²SCAN relaxed in our DFT code, in a cell that a learned potential had quenched. A defect's structure is a minimum from a search about one site. It needn't be the lowest there, nor its charge the stable one. The cell has one defect for about 100 O, and a uniform background cancels any charge. Its O are matched to the perfect film's by the least movement, which also names any vacant site, and a distance from the defect is from the nearest of that site and its H. The O K edge is the absorption of X-rays by one O's 1s electron, in the dipole approximation, as the mean of three polarisations. The cell is made self-consistent, without spin, with a whole 1s electron or half of one taken from that O and from the cell, in the meta-GGA r²SCAN or LAK. With that density held, the empty levels are found at four special k-points. A line's energy is its level, plus the cost in total energy of the whole hole in the same functional, plus one constant for each method, which puts crystalline ZnO's highest peak at 537.6 eV, the median of seven published spectra, which span 1.1 eV. Lines are Gaussians, 1 eV wide at half height, and there are no vibrations or excitations of a second electron. Everything is for 528 to 548 eV. The edge is where the cross-section first reaches 0.25 Mb, the mean energy is weighted by it, and a peak is a maximum that stands out by 3% of the highest. An initial-state shift is the depth of r²SCAN's 1s level with no hole, less the mean in the perfect cell. For that, the levels of the half of the atoms that lie furthest from the defect are aligned with the perfect cell's. The O is the hydroxyl's, or at a vacancy the one within 4 Å whose level the vacancy changes most, up or down. It's compared with the O at the same site of the perfect film. A film's spectrum would be the mean over all its O. The initial-state shifts aren't corrected for the charged defect's periodic images or background. In, Ga and Zn count as bonded to O within 2.65, 2.35 and 2.5 Å, and to H within 2.45, 2.2 and 2.25, and H to O within 1.3. At three sites in r²SCAN with a whole hole, a 3×3×3 mesh in place of the four k-points changed the cross-section by 1% on average, and moved the edge and peaks by at most 0.1 eV, though a faint peak can come or go. No larger cell was tried, and no second code has repeated a spectrum. Six measured peaks of crystalline β-Ga₂O₃, In₂O₃ and Mg(OH)₂ were compared with our nearest ones. On the scale that we had fixed beforehand, from the highest peaks of ZnO and MgO, r²SCAN's with a whole hole were 1.0 eV off on average, or 30% of the peaks' spacing, which misses our bar of 15%. That matched different peaks of MgO, so after seeing the spectra we set the scale here on ZnO alone. On it the miss is 0.5 eV (15%) with a whole hole in either functional, which is no fresh test. Half a hole does as well on the oxides, but gives no separate first peak in the hydroxide. The heights weren't checked, and we found no measured spectrum of a film like these or of a defect."], "members": [{"member": "cell 1, site 100, O 145 (InZn2)", "r²SCAN, whole hole": 539.53, "r²SCAN, half a hole": 540.23, "LAK, whole hole": 539.49}, {"member": "cell 1, site 143, O 143 (In2Zn)", "note": "Its form leaves a lasting rearrangement of the film. Its form lies over another that a wider search found at its site.", "r²SCAN, whole hole": 538.74, "r²SCAN, half a hole": 539.51, "LAK, whole hole": 538.67}, {"member": "cell 1, site 149, O 153 (In2)", "r²SCAN, whole hole": 538.95, "r²SCAN, half a hole": 539.53, "LAK, whole hole": 538.92}, {"member": "cell 1, site 164, O 146 (GaZn)", "r²SCAN, whole hole": 538.9, "r²SCAN, half a hole": 539.71, "LAK, whole hole": 538.88}, {"member": "cell 2, site 107, O 151 (InZn2)", "r²SCAN, whole hole": 539.04, "r²SCAN, half a hole": 539.86, "LAK, whole hole": 538.99}, {"member": "cell 2, site 110, O 126 (In2Zn)", "r²SCAN, whole hole": 539.18, "r²SCAN, half a hole": 539.89, "LAK, whole hole": 539.17}, {"member": "cell 2, site 127, O 96 (GaZn)", "note": "Its form leaves a lasting rearrangement of the film.", "r²SCAN, whole hole": 539.59, "r²SCAN, half a hole": 540.39, "LAK, whole hole": 539.56}, {"member": "cell 2, site 135, O 79 (InZn2)", "r²SCAN, whole hole": 538.98, "r²SCAN, half a hole": 539.59, "LAK, whole hole": 538.94}, {"member": "cell 3, site 119, O 119 (InZn2)", "note": "Its form leaves a lasting rearrangement of the film.", "r²SCAN, whole hole": 539.6, "r²SCAN, half a hole": 540.33, "LAK, whole hole": 539.58}, {"member": "cell 3, site 133, O 87 (In2Zn)", "note": "Its form leaves a lasting rearrangement of the film.", "r²SCAN, whole hole": 538.65, "r²SCAN, half a hole": 539.36, "LAK, whole hole": 538.58}, {"member": "cell 3, site 135, O 153 (InZn2)", "r²SCAN, whole hole": 538.96, "r²SCAN, half a hole": 539.84, "LAK, whole hole": 538.89}, {"member": "cell 3, site 92, O 125 (In2)", "r²SCAN, whole hole": 538.97, "r²SCAN, half a hole": 539.67, "LAK, whole hole": 538.91}, {"member": "cell 4, site 149, O 153 (InZn2)", "note": "Its form leaves a lasting rearrangement of the film.", "r²SCAN, whole hole": 539.6, "r²SCAN, half a hole": 540.25, "LAK, whole hole": 539.59}, {"member": "cell 4, site 166, O 139 (InGa)", "r²SCAN, whole hole": 539.3, "r²SCAN, half a hole": 540.02, "LAK, whole hole": 539.24}, {"member": "cell 4, site 78, O 78 (InGaZn)", "r²SCAN, whole hole": 539.16, "r²SCAN, half a hole": 540.06, "LAK, whole hole": 539.09}, {"member": "cell 4, site 97, O 97 (In2)", "note": "Its form lies over another that a wider search found at its site.", "r²SCAN, whole hole": 539.2, "r²SCAN, half a hole": 539.99, "LAK, whole hole": 539.12}, {"member": "cell 5, site 103, O 143 (InGaZn)", "r²SCAN, whole hole": 539.29, "r²SCAN, half a hole": 539.96, "LAK, whole hole": 539.29}, {"member": "cell 5, site 116, O 107 (In2Ga)", "note": "Its form leaves a lasting rearrangement of the film.", "r²SCAN, whole hole": 539.49, "r²SCAN, half a hole": 540.21, "LAK, whole hole": 539.51}, {"member": "cell 5, site 150, O 165 (GaZn2)", "r²SCAN, whole hole": 539.23, "r²SCAN, half a hole": 539.99, "LAK, whole hole": 539.23}, {"member": "cell 5, site 161, O 162 (Ga2)", "note": "Its form relaxes to another structure in HSE06.", "r²SCAN, whole hole": 539.72, "r²SCAN, half a hole": 540.66, "LAK, whole hole": 539.72}, {"member": "cell 6, site 102, O 142 (In2)", "r²SCAN, whole hole": 539.08, "r²SCAN, half a hole": 539.9, "LAK, whole hole": 539.03}, {"member": "cell 6, site 152, O 158 (InGa)", "note": "Its form leaves a lasting rearrangement of the film.", "r²SCAN, whole hole": 539.51, "r²SCAN, half a hole": 540.32, "LAK, whole hole": 539.45}, {"member": "cell 6, site 164, O 164 (In3)", "note": "Its form lies over another that a wider search found at its site.", "r²SCAN, whole hole": 539.05, "r²SCAN, half a hole": 539.71, "LAK, whole hole": 539.05}, {"member": "cell 6, site 84, O 116 (In2Ga)", "note": "Its form leaves a lasting rearrangement of the film.", "r²SCAN, whole hole": 539.72, "r²SCAN, half a hole": 540.54, "LAK, whole hole": 539.73}, {"member": "cell 7, site 124, O 126 (InZn2)", "r²SCAN, whole hole": 539.21, "r²SCAN, half a hole": 539.81, "LAK, whole hole": 539.21}, {"member": "cell 7, site 130, O 120 (GaZn)", "note": "Its form leaves a lasting rearrangement of the film.", "r²SCAN, whole hole": 539.42, "r²SCAN, half a hole": 540.38, "LAK, whole hole": 539.34}, {"member": "cell 7, site 148, O 123 (InGa)", "r²SCAN, whole hole": 539.25, "r²SCAN, half a hole": 540.27, "LAK, whole hole": 539.19}, {"member": "cell 7, site 149, O 142 (InGaZn)", "note": "Its form lies over another that a wider search found at its site.", "r²SCAN, whole hole": 539.17, "r²SCAN, half a hole": 539.95, "LAK, whole hole": 539.14}, {"member": "cell 7, site 149, from a later search, O 153 (InGaZn)", "note": "Its form leaves a lasting rearrangement of the film.", "r²SCAN, whole hole": 539.09, "r²SCAN, half a hole": 539.83, "LAK, whole hole": 539.02}, {"member": "cell 8, site 114, O 147 (In3)", "r²SCAN, whole hole": 539.33, "r²SCAN, half a hole": 540.01, "LAK, whole hole": 539.36}, {"member": "cell 8, site 141, O 79 (In3)", "r²SCAN, whole hole": 539.02, "r²SCAN, half a hole": 539.76, "LAK, whole hole": 538.99}, {"member": "cell 8, site 152, O 82 (GaZn)", "note": "Its form leaves a lasting rearrangement of the film.", "r²SCAN, whole hole": 539.33, "r²SCAN, half a hole": 540.17, "LAK, whole hole": 539.24}, {"member": "cell 8, site 99, O 99 (In2Ga)", "note": "Its form leaves a lasting rearrangement of the film.", "r²SCAN, whole hole": 539.44, "r²SCAN, half a hole": 540.16, "LAK, whole hole": 539.48}], "agreement": {"margin": 0.1, "all methods": {"on_each_member's_sign": {"agree": 33, "disagree": 0}, "on_each_pair's_order": {"agree": 364, "disagree": 9, "too_close_to_tell": 155}}, "r²SCAN, half a hole against r²SCAN, whole hole": {"on_each_member's_sign": {"agree": 33, "disagree": 0}, "on_each_pair's_order": {"agree": 382, "disagree": 3, "too_close_to_tell": 143}, "mean_difference": 0.762, "mean_absolute_difference_as_percent_of_the_mean_size": 0.1, "mean_absolute_difference_in_changes_between_members_as_percent_of_their_mean_size": 36.8}, "LAK, whole hole against r²SCAN, whole hole": {"on_each_member's_sign": {"agree": 33, "disagree": 0}, "on_each_pair's_order": {"agree": 406, "disagree": 0, "too_close_to_tell": 122}, "mean_difference": -0.0333, "mean_absolute_difference_as_percent_of_the_mean_size": 0.0, "mean_absolute_difference_in_changes_between_members_as_percent_of_their_mean_size": 12.8}}}, {"quantity": "the change from the perfect film in the edge of a hydroxyl's O at charge +1, in eV", "methods_and_checks": ["Plane-wave PAW DFT in VASP 6.6.1, with the potentials In_d, Ga_d_GW, Zn, O and H, at 450 eV, in a periodic amorphous cell of about 72 metal atoms, made self-consistent at the one k-point (¼, ¼, ¼). Each run begins with a rough one in PBEsol, which in a charged cell gives a BRMIX warning, as it starts from neutral atoms. Every run is a single point at a structure that r²SCAN relaxed in our DFT code, in a cell that a learned potential had quenched. A defect's structure is a minimum from a search about one site. It needn't be the lowest there, nor its charge the stable one. The cell has one defect for about 100 O, and a uniform background cancels any charge. Its O are matched to the perfect film's by the least movement, which also names any vacant site, and a distance from the defect is from the nearest of that site and its H. The O K edge is the absorption of X-rays by one O's 1s electron, in the dipole approximation, as the mean of three polarisations. The cell is made self-consistent, without spin, with a whole 1s electron or half of one taken from that O and from the cell, in the meta-GGA r²SCAN or LAK. With that density held, the empty levels are found at four special k-points. A line's energy is its level, plus the cost in total energy of the whole hole in the same functional, plus one constant for each method, which puts crystalline ZnO's highest peak at 537.6 eV, the median of seven published spectra, which span 1.1 eV. Lines are Gaussians, 1 eV wide at half height, and there are no vibrations or excitations of a second electron. Everything is for 528 to 548 eV. The edge is where the cross-section first reaches 0.25 Mb, the mean energy is weighted by it, and a peak is a maximum that stands out by 3% of the highest. An initial-state shift is the depth of r²SCAN's 1s level with no hole, less the mean in the perfect cell. For that, the levels of the half of the atoms that lie furthest from the defect are aligned with the perfect cell's. The O is the hydroxyl's, or at a vacancy the one within 4 Å whose level the vacancy changes most, up or down. It's compared with the O at the same site of the perfect film. A film's spectrum would be the mean over all its O. The initial-state shifts aren't corrected for the charged defect's periodic images or background. In, Ga and Zn count as bonded to O within 2.65, 2.35 and 2.5 Å, and to H within 2.45, 2.2 and 2.25, and H to O within 1.3. At three sites in r²SCAN with a whole hole, a 3×3×3 mesh in place of the four k-points changed the cross-section by 1% on average, and moved the edge and peaks by at most 0.1 eV, though a faint peak can come or go. No larger cell was tried, and no second code has repeated a spectrum. Six measured peaks of crystalline β-Ga₂O₃, In₂O₃ and Mg(OH)₂ were compared with our nearest ones. On the scale that we had fixed beforehand, from the highest peaks of ZnO and MgO, r²SCAN's with a whole hole were 1.0 eV off on average, or 30% of the peaks' spacing, which misses our bar of 15%. That matched different peaks of MgO, so after seeing the spectra we set the scale here on ZnO alone. On it the miss is 0.5 eV (15%) with a whole hole in either functional, which is no fresh test. Half a hole does as well on the oxides, but gives no separate first peak in the hydroxide. The heights weren't checked, and we found no measured spectrum of a film like these or of a defect."], "members": [{"member": "cell 1, site 100, O 145 (InZn2)", "r²SCAN, whole hole": 2.42, "r²SCAN, half a hole": 2.52, "LAK, whole hole": 2.53}, {"member": "cell 1, site 143, O 143 (In2Zn)", "note": "Its form leaves a lasting rearrangement of the film. Its form lies over another that a wider search found at its site.", "r²SCAN, whole hole": 2.21, "r²SCAN, half a hole": 2.56, "LAK, whole hole": 1.92}, {"member": "cell 1, site 149, O 153 (In2)", "r²SCAN, whole hole": 1.63, "r²SCAN, half a hole": 1.71, "LAK, whole hole": 1.78}, {"member": "cell 1, site 164, O 146 (GaZn)", "r²SCAN, whole hole": 1.46, "r²SCAN, half a hole": 1.76, "LAK, whole hole": 1.55}, {"member": "cell 2, site 107, O 151 (InZn2)", "r²SCAN, whole hole": 2.2, "r²SCAN, half a hole": 2.44, "LAK, whole hole": 2.24}, {"member": "cell 2, site 110, O 126 (In2Zn)", "r²SCAN, whole hole": 1.8, "r²SCAN, half a hole": 1.94, "LAK, whole hole": 1.93}, {"member": "cell 2, site 127, O 96 (GaZn)", "note": "Its form leaves a lasting rearrangement of the film.", "r²SCAN, whole hole": 1.2, "r²SCAN, half a hole": 1.51, "LAK, whole hole": 1.27}, {"member": "cell 2, site 135, O 79 (InZn2)", "r²SCAN, whole hole": 1.94, "r²SCAN, half a hole": 2.06, "LAK, whole hole": 2.04}, {"member": "cell 3, site 119, O 119 (InZn2)", "note": "Its form leaves a lasting rearrangement of the film.", "r²SCAN, whole hole": 1.71, "r²SCAN, half a hole": 1.95, "LAK, whole hole": 1.8}, {"member": "cell 3, site 133, O 87 (In2Zn)", "note": "Its form leaves a lasting rearrangement of the film.", "r²SCAN, whole hole": 2.6, "r²SCAN, half a hole": 2.6, "LAK, whole hole": 2.58}, {"member": "cell 3, site 135, O 153 (InZn2)", "r²SCAN, whole hole": 2.39, "r²SCAN, half a hole": 3.21, "LAK, whole hole": 2.17}, {"member": "cell 3, site 92, O 125 (In2)", "r²SCAN, whole hole": 2.36, "r²SCAN, half a hole": 2.77, "LAK, whole hole": 2.29}, {"member": "cell 4, site 149, O 153 (InZn2)", "note": "Its form leaves a lasting rearrangement of the film.", "r²SCAN, whole hole": 1.13, "r²SCAN, half a hole": 1.38, "LAK, whole hole": 1.22}, {"member": "cell 4, site 166, O 139 (InGa)", "r²SCAN, whole hole": 2.54, "r²SCAN, half a hole": 2.57, "LAK, whole hole": 2.53}, {"member": "cell 4, site 78, O 78 (InGaZn)", "r²SCAN, whole hole": 1.1, "r²SCAN, half a hole": 2.11, "LAK, whole hole": 0.97}, {"member": "cell 4, site 97, O 97 (In2)", "note": "Its form lies over another that a wider search found at its site.", "r²SCAN, whole hole": 1.8, "r²SCAN, half a hole": 2.01, "LAK, whole hole": 1.91}, {"member": "cell 5, site 103, O 143 (InGaZn)", "r²SCAN, whole hole": 1.94, "r²SCAN, half a hole": 2.0, "LAK, whole hole": 2.01}, {"member": "cell 5, site 116, O 107 (In2Ga)", "note": "Its form leaves a lasting rearrangement of the film.", "r²SCAN, whole hole": 1.83, "r²SCAN, half a hole": 2.21, "LAK, whole hole": 1.92}, {"member": "cell 5, site 150, O 165 (GaZn2)", "r²SCAN, whole hole": 2.13, "r²SCAN, half a hole": 2.2, "LAK, whole hole": 2.25}, {"member": "cell 5, site 161, O 162 (Ga2)", "note": "Its form relaxes to another structure in HSE06.", "r²SCAN, whole hole": 1.91, "r²SCAN, half a hole": 2.64, "LAK, whole hole": 2.02}, {"member": "cell 6, site 102, O 142 (In2)", "r²SCAN, whole hole": 1.63, "r²SCAN, half a hole": 1.94, "LAK, whole hole": 1.59}, {"member": "cell 6, site 152, O 158 (InGa)", "note": "Its form leaves a lasting rearrangement of the film.", "r²SCAN, whole hole": 1.22, "r²SCAN, half a hole": 1.46, "LAK, whole hole": 1.35}, {"member": "cell 6, site 164, O 164 (In3)", "note": "Its form lies over another that a wider search found at its site.", "r²SCAN, whole hole": 2.42, "r²SCAN, half a hole": 2.54, "LAK, whole hole": 2.52}, {"member": "cell 6, site 84, O 116 (In2Ga)", "note": "Its form leaves a lasting rearrangement of the film.", "r²SCAN, whole hole": 1.56, "r²SCAN, half a hole": 1.53, "LAK, whole hole": 1.64}, {"member": "cell 7, site 124, O 126 (InZn2)", "r²SCAN, whole hole": 1.77, "r²SCAN, half a hole": 1.75, "LAK, whole hole": 1.87}, {"member": "cell 7, site 130, O 120 (GaZn)", "note": "Its form leaves a lasting rearrangement of the film.", "r²SCAN, whole hole": 2.19, "r²SCAN, half a hole": 2.61, "LAK, whole hole": 2.2}, {"member": "cell 7, site 148, O 123 (InGa)", "r²SCAN, whole hole": 1.9, "r²SCAN, half a hole": 2.63, "LAK, whole hole": 1.62}, {"member": "cell 7, site 149, O 142 (InGaZn)", "note": "Its form lies over another that a wider search found at its site.", "r²SCAN, whole hole": 2.58, "r²SCAN, half a hole": 2.81, "LAK, whole hole": 2.63}, {"member": "cell 7, site 149, from a later search, O 153 (InGaZn)", "note": "Its form leaves a lasting rearrangement of the film.", "r²SCAN, whole hole": 2.37, "r²SCAN, half a hole": 2.39, "LAK, whole hole": 2.42}, {"member": "cell 8, site 114, O 147 (In3)", "r²SCAN, whole hole": 1.96, "r²SCAN, half a hole": 1.97, "LAK, whole hole": 2.09}, {"member": "cell 8, site 141, O 79 (In3)", "r²SCAN, whole hole": 2.24, "r²SCAN, half a hole": 2.4, "LAK, whole hole": 2.3}, {"member": "cell 8, site 152, O 82 (GaZn)", "note": "Its form leaves a lasting rearrangement of the film.", "r²SCAN, whole hole": 1.75, "r²SCAN, half a hole": 1.9, "LAK, whole hole": 1.78}, {"member": "cell 8, site 99, O 99 (In2Ga)", "note": "Its form leaves a lasting rearrangement of the film.", "r²SCAN, whole hole": 2.01, "r²SCAN, half a hole": 2.01, "LAK, whole hole": 2.1}], "agreement": {"margin": 0.1, "all methods": {"on_each_member's_sign": {"agree": 33, "disagree": 0}, "on_each_pair's_order": {"agree": 342, "disagree": 61, "too_close_to_tell": 125}}, "r²SCAN, half a hole against r²SCAN, whole hole": {"on_each_member's_sign": {"agree": 33, "disagree": 0}, "on_each_pair's_order": {"agree": 373, "disagree": 34, "too_close_to_tell": 121}, "mean_difference": 0.248, "mean_absolute_difference_as_percent_of_the_mean_size": 13.0, "mean_absolute_difference_in_changes_between_members_as_percent_of_their_mean_size": 54.9}, "LAK, whole hole against r²SCAN, whole hole": {"on_each_member's_sign": {"agree": 33, "disagree": 0}, "on_each_pair's_order": {"agree": 423, "disagree": 8, "too_close_to_tell": 97}, "mean_difference": 0.0345, "mean_absolute_difference_as_percent_of_the_mean_size": 5.1, "mean_absolute_difference_in_changes_between_members_as_percent_of_their_mean_size": 23.2}}}, {"quantity": "the change from the perfect film in the mean energy of a hydroxyl's O at charge +1, in eV", "methods_and_checks": ["Plane-wave PAW DFT in VASP 6.6.1, with the potentials In_d, Ga_d_GW, Zn, O and H, at 450 eV, in a periodic amorphous cell of about 72 metal atoms, made self-consistent at the one k-point (¼, ¼, ¼). Each run begins with a rough one in PBEsol, which in a charged cell gives a BRMIX warning, as it starts from neutral atoms. Every run is a single point at a structure that r²SCAN relaxed in our DFT code, in a cell that a learned potential had quenched. A defect's structure is a minimum from a search about one site. It needn't be the lowest there, nor its charge the stable one. The cell has one defect for about 100 O, and a uniform background cancels any charge. Its O are matched to the perfect film's by the least movement, which also names any vacant site, and a distance from the defect is from the nearest of that site and its H. The O K edge is the absorption of X-rays by one O's 1s electron, in the dipole approximation, as the mean of three polarisations. The cell is made self-consistent, without spin, with a whole 1s electron or half of one taken from that O and from the cell, in the meta-GGA r²SCAN or LAK. With that density held, the empty levels are found at four special k-points. A line's energy is its level, plus the cost in total energy of the whole hole in the same functional, plus one constant for each method, which puts crystalline ZnO's highest peak at 537.6 eV, the median of seven published spectra, which span 1.1 eV. Lines are Gaussians, 1 eV wide at half height, and there are no vibrations or excitations of a second electron. Everything is for 528 to 548 eV. The edge is where the cross-section first reaches 0.25 Mb, the mean energy is weighted by it, and a peak is a maximum that stands out by 3% of the highest. An initial-state shift is the depth of r²SCAN's 1s level with no hole, less the mean in the perfect cell. For that, the levels of the half of the atoms that lie furthest from the defect are aligned with the perfect cell's. The O is the hydroxyl's, or at a vacancy the one within 4 Å whose level the vacancy changes most, up or down. It's compared with the O at the same site of the perfect film. A film's spectrum would be the mean over all its O. The initial-state shifts aren't corrected for the charged defect's periodic images or background. In, Ga and Zn count as bonded to O within 2.65, 2.35 and 2.5 Å, and to H within 2.45, 2.2 and 2.25, and H to O within 1.3. At three sites in r²SCAN with a whole hole, a 3×3×3 mesh in place of the four k-points changed the cross-section by 1% on average, and moved the edge and peaks by at most 0.1 eV, though a faint peak can come or go. No larger cell was tried, and no second code has repeated a spectrum. Six measured peaks of crystalline β-Ga₂O₃, In₂O₃ and Mg(OH)₂ were compared with our nearest ones. On the scale that we had fixed beforehand, from the highest peaks of ZnO and MgO, r²SCAN's with a whole hole were 1.0 eV off on average, or 30% of the peaks' spacing, which misses our bar of 15%. That matched different peaks of MgO, so after seeing the spectra we set the scale here on ZnO alone. On it the miss is 0.5 eV (15%) with a whole hole in either functional, which is no fresh test. Half a hole does as well on the oxides, but gives no separate first peak in the hydroxide. The heights weren't checked, and we found no measured spectrum of a film like these or of a defect."], "members": [{"member": "cell 1, site 100, O 145 (InZn2)", "r²SCAN, whole hole": 0.98, "r²SCAN, half a hole": 1.51, "LAK, whole hole": 0.99}, {"member": "cell 1, site 143, O 143 (In2Zn)", "note": "Its form leaves a lasting rearrangement of the film. Its form lies over another that a wider search found at its site.", "r²SCAN, whole hole": 0.83, "r²SCAN, half a hole": 1.58, "LAK, whole hole": 0.77}, {"member": "cell 1, site 149, O 153 (In2)", "r²SCAN, whole hole": 0.67, "r²SCAN, half a hole": 1.11, "LAK, whole hole": 0.7}, {"member": "cell 1, site 164, O 146 (GaZn)", "r²SCAN, whole hole": 0.69, "r²SCAN, half a hole": 1.11, "LAK, whole hole": 0.71}, {"member": "cell 2, site 107, O 151 (InZn2)", "r²SCAN, whole hole": 0.61, "r²SCAN, half a hole": 1.16, "LAK, whole hole": 0.66}, {"member": "cell 2, site 110, O 126 (In2Zn)", "r²SCAN, whole hole": 0.73, "r²SCAN, half a hole": 1.2, "LAK, whole hole": 0.77}, {"member": "cell 2, site 127, O 96 (GaZn)", "note": "Its form leaves a lasting rearrangement of the film.", "r²SCAN, whole hole": 0.88, "r²SCAN, half a hole": 1.34, "LAK, whole hole": 0.93}, {"member": "cell 2, site 135, O 79 (InZn2)", "r²SCAN, whole hole": 0.57, "r²SCAN, half a hole": 1.0, "LAK, whole hole": 0.6}, {"member": "cell 3, site 119, O 119 (InZn2)", "note": "Its form leaves a lasting rearrangement of the film.", "r²SCAN, whole hole": 0.79, "r²SCAN, half a hole": 1.21, "LAK, whole hole": 0.81}, {"member": "cell 3, site 133, O 87 (In2Zn)", "note": "Its form leaves a lasting rearrangement of the film.", "r²SCAN, whole hole": 0.61, "r²SCAN, half a hole": 1.14, "LAK, whole hole": 0.63}, {"member": "cell 3, site 135, O 153 (InZn2)", "r²SCAN, whole hole": 0.57, "r²SCAN, half a hole": 1.31, "LAK, whole hole": 0.59}, {"member": "cell 3, site 92, O 125 (In2)", "r²SCAN, whole hole": 1.36, "r²SCAN, half a hole": 2.06, "LAK, whole hole": 1.36}, {"member": "cell 4, site 149, O 153 (InZn2)", "note": "Its form leaves a lasting rearrangement of the film.", "r²SCAN, whole hole": 1.18, "r²SCAN, half a hole": 1.58, "LAK, whole hole": 1.21}, {"member": "cell 4, site 166, O 139 (InGa)", "r²SCAN, whole hole": 0.92, "r²SCAN, half a hole": 1.28, "LAK, whole hole": 0.9}, {"member": "cell 4, site 78, O 78 (InGaZn)", "r²SCAN, whole hole": 0.52, "r²SCAN, half a hole": 1.05, "LAK, whole hole": 0.49}, {"member": "cell 4, site 97, O 97 (In2)", "note": "Its form lies over another that a wider search found at its site.", "r²SCAN, whole hole": 0.82, "r²SCAN, half a hole": 1.53, "LAK, whole hole": 0.84}, {"member": "cell 5, site 103, O 143 (InGaZn)", "r²SCAN, whole hole": 0.76, "r²SCAN, half a hole": 1.17, "LAK, whole hole": 0.82}, {"member": "cell 5, site 116, O 107 (In2Ga)", "note": "Its form leaves a lasting rearrangement of the film.", "r²SCAN, whole hole": 0.92, "r²SCAN, half a hole": 1.27, "LAK, whole hole": 0.91}, {"member": "cell 5, site 150, O 165 (GaZn2)", "r²SCAN, whole hole": 0.73, "r²SCAN, half a hole": 1.17, "LAK, whole hole": 0.79}, {"member": "cell 5, site 161, O 162 (Ga2)", "note": "Its form relaxes to another structure in HSE06.", "r²SCAN, whole hole": 1.28, "r²SCAN, half a hole": 1.72, "LAK, whole hole": 1.34}, {"member": "cell 6, site 102, O 142 (In2)", "r²SCAN, whole hole": 0.72, "r²SCAN, half a hole": 1.41, "LAK, whole hole": 0.79}, {"member": "cell 6, site 152, O 158 (InGa)", "note": "Its form leaves a lasting rearrangement of the film.", "r²SCAN, whole hole": 0.97, "r²SCAN, half a hole": 1.41, "LAK, whole hole": 0.97}, {"member": "cell 6, site 164, O 164 (In3)", "note": "Its form lies over another that a wider search found at its site.", "r²SCAN, whole hole": 1.01, "r²SCAN, half a hole": 1.52, "LAK, whole hole": 1.01}, {"member": "cell 6, site 84, O 116 (In2Ga)", "note": "Its form leaves a lasting rearrangement of the film.", "r²SCAN, whole hole": 1.07, "r²SCAN, half a hole": 1.47, "LAK, whole hole": 1.11}, {"member": "cell 7, site 124, O 126 (InZn2)", "r²SCAN, whole hole": 1.15, "r²SCAN, half a hole": 1.6, "LAK, whole hole": 1.19}, {"member": "cell 7, site 130, O 120 (GaZn)", "note": "Its form leaves a lasting rearrangement of the film.", "r²SCAN, whole hole": 0.93, "r²SCAN, half a hole": 1.44, "LAK, whole hole": 0.93}, {"member": "cell 7, site 148, O 123 (InGa)", "r²SCAN, whole hole": 0.88, "r²SCAN, half a hole": 1.62, "LAK, whole hole": 0.89}, {"member": "cell 7, site 149, O 142 (InGaZn)", "note": "Its form lies over another that a wider search found at its site.", "r²SCAN, whole hole": 0.89, "r²SCAN, half a hole": 1.33, "LAK, whole hole": 0.9}, {"member": "cell 7, site 149, from a later search, O 153 (InGaZn)", "note": "Its form leaves a lasting rearrangement of the film.", "r²SCAN, whole hole": 0.91, "r²SCAN, half a hole": 1.47, "LAK, whole hole": 0.94}, {"member": "cell 8, site 114, O 147 (In3)", "r²SCAN, whole hole": 1.17, "r²SCAN, half a hole": 1.65, "LAK, whole hole": 1.24}, {"member": "cell 8, site 141, O 79 (In3)", "r²SCAN, whole hole": 0.8, "r²SCAN, half a hole": 1.35, "LAK, whole hole": 0.8}, {"member": "cell 8, site 152, O 82 (GaZn)", "note": "Its form leaves a lasting rearrangement of the film.", "r²SCAN, whole hole": 0.83, "r²SCAN, half a hole": 1.32, "LAK, whole hole": 0.86}, {"member": "cell 8, site 99, O 99 (In2Ga)", "note": "Its form leaves a lasting rearrangement of the film.", "r²SCAN, whole hole": 1.29, "r²SCAN, half a hole": 1.69, "LAK, whole hole": 1.35}], "agreement": {"margin": 0.1, "all methods": {"on_each_member's_sign": {"agree": 33, "disagree": 0}, "on_each_pair's_order": {"agree": 301, "disagree": 17, "too_close_to_tell": 210}}, "r²SCAN, half a hole against r²SCAN, whole hole": {"on_each_member's_sign": {"agree": 33, "disagree": 0}, "on_each_pair's_order": {"agree": 313, "disagree": 10, "too_close_to_tell": 205}, "mean_difference": 0.507, "mean_absolute_difference_as_percent_of_the_mean_size": 57.6, "mean_absolute_difference_in_changes_between_members_as_percent_of_their_mean_size": 50.3}, "LAK, whole hole against r²SCAN, whole hole": {"on_each_member's_sign": {"agree": 33, "disagree": 0}, "on_each_pair's_order": {"agree": 369, "disagree": 0, "too_close_to_tell": 159}, "mean_difference": 0.023, "mean_absolute_difference_as_percent_of_the_mean_size": 3.4, "mean_absolute_difference_in_changes_between_members_as_percent_of_their_mean_size": 13.4}}}]}